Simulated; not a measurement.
{"formula": "SrHgGeSe4", "space_group": "Ama2", "property": "relaxed structure and formation energy", "method": {"name": "r²SCAN+rVV10", "program": "dft", "known_error": "On compounds with a large volume per atom in our tests, it missed measured formation enthalpies by 0.06 eV per atom and volumes by 1.7% on average. Its competing phases and elements may have used any of our builds. Put on one zero, their energies agreed within 0.13 meV per atom in nine of ten, but about one magnetic run in fifty ended in another state."}, "notes": ["A learned potential took the relaxation's first steps, and DFT finished it. No distortion of lower symmetry was looked for, except any that an order of spins or orbitals brings, so the crystal may be unstable against one.", "The values with spin–orbit coupling rest on a further run, with no atom moved. All the others leave it out.", "The hull is built from a list of measured and predicted phases of these elements, in the same method. Most of those were relaxed by a learned potential and then loosely by DFT, which in a few left the potential's cell as it was.", "A label such as Se1 counts that element's sites, in the structure's order.", "Our list of phases has no other structure of this formula, so none was compared.", "The gap in r²SCAN+rVV10 is typically 20 to 30% too narrow, by our tests."], "structure": {"cell": {"a": 10.827, "b": 10.739, "c": 6.687}, "sites": [["Sr", "4a", 0, 0, 0], ["Hg", "4b", 0.25, 0.1675, 0.4406], ["Ge", "4b", 0.25, 0.2821, 0.9834], ["Se", "4b", 0.25, 0.0896, 0.8022], ["Se", "4b", 0.25, 0.4357, 0.7379], ["Se", "8c", 0.0755, 0.2709, 0.1973]], "relaxed_in": "r²SCAN+rVV10", "before_relaxation": {"source": "a measured one from the Crystallography Open Database", "space_group": "Ama2", "cell": {"a": 10.838, "b": 10.746, "c": 6.638}, "sites": [["Sr", "4a", 0, 0, 0], ["Hg", "4b", 0.25, 0.1671, 0.4407], ["Ge", "4b", 0.25, 0.2818, 0.9844], ["Se", "4b", 0.25, 0.0911, 0.8003], ["Se", "4b", 0.25, 0.4356, 0.7398], ["Se", "8c", 0.0763, 0.2695, 0.1988]]}}, "values": {"formation_energy_eV_per_atom": -0.913, "energy_above_hull_meV_per_atom": 0, "cohesive_energy_eV_per_atom": 3.42, "band_gap_eV": 1.44, "gap_is_direct": true, "least_direct_gap_eV": 1.44, "density_g_per_cm3": 5.78, "volume_Å3_per_atom": 27.77, "magnetic_order": "none", "formation_energy_with_spin_orbit_eV_per_atom": -0.915, "band_gap_with_spin_orbit_eV": 1.4, "least_direct_gap_with_spin_orbit_eV": 1.4, "dimensions_of_bonding": 3, "is_polar": true, "nearest_neighbours_Å": {"Ge–Se": 2.33, "Hg–Se": 2.56, "Sr–Se": 3.16}, "neighbours": {"Sr": "8 Se at 3.16 to 3.30 Å", "Hg": "4 Se (1 at 2.56, 2 at 2.73 and 1 at 2.83 Å) [HgSe₄, with angles of 88, 94, 100 and 134°]", "Ge": "4 Se (1 at 2.33, 2 at 2.37 and 1 at 2.40 Å) [GeSe₄ tetrahedron, angles 105 to 117°]", "Se1": "1 Ge at 2.40 Å, 1 Hg at 2.56 Å (Ge–Se–Hg 101°) and 2 Sr at 3.16 Å", "Se2": "1 Ge at 2.33 Å, 1 Hg at 2.83 Å (Ge–Se–Hg 107°) and 2 Sr at 3.21 Å", "Se3": "1 Ge at 2.37 Å, 1 Hg at 2.73 Å (Ge–Se–Hg 80°) and 2 Sr at 3.29 and 3.30 Å"}, "shortest_distances_of_other_pairs_Å": {"Hg–Ge": 3.3}, "lowest_mixture_of_other_formulas": [{"formula": "Hg2GeSe4", "space_group": "I-4", "share_of_atoms": 0.5, "formation_energy_eV_per_atom": -0.287, "structure_is_from": "the Materials Project"}, {"formula": "Sr2GeSe4", "space_group": "Ama2", "share_of_atoms": 0.5, "formation_energy_eV_per_atom": -1.513, "structure_is_from": "the Materials Project"}], "energy_above_that_mixture_meV_per_atom": -13}, "measured": ["Measured at an unlisted temperature: a = 10.838 Å, b = 10.746 Å and c = 6.638 Å (Guo et al., Chemistry of Materials, 2019; COD 4002951). The relaxed volume is 0.6% larger. In the measured cell, the relaxed fractional coordinates put every atom within 0.03 Å of its measured place.", "The measured optical gap is 2.42 eV, at an unstated temperature, taken here to be of the form with space group Ama2 (quoted by Wang et al., Inorganic Chemistry Frontiers, 2023).", "Measured: density 5.814 g/cm³ (orthorhombic, 153 K, calculated from the unit cell).", "Measured: volume 27.61 Å³/atom (293 K, diffraction)."], "notes_on_the_results": {"notes": ["Through its 8 Se, Sr shares edges with 2 Sr, 2 Hg and 2 Ge, and corners with 4 Sr, 4 Hg and 4 Ge. Through its 4 Se, Hg shares edges with 2 Sr and 1 Ge, and corners with 4 Sr and 2 Ge. Through its 4 Se, Ge shares edges with 2 Sr and 1 Hg, and corners with 4 Sr and 2 Hg.", "The formation energy is relative to fcc Sr (ferromagnetic in r²SCAN+rVV10, unlike the real metal; the moments lower that metal by about 8 meV per Sr atom), solid Hg, diamond Ge and trigonal Se.", "The relaxed crystal is itself among the listed phases, and the Materials Project or the COD lists a sample in its space group.", "No moments survive from a start with parallel spins.", "The band gap is direct, at the zone-boundary point k = (0, 1, 0). Here k is in the reciprocal axes of the conventional cell."]}, "run_times": {"relaxation_and_ground_state": ["r²SCAN+rVV10 single point, 3 runs (14 atoms): from 19 s (18 k-points) to 48 s (108 k-points) on 4 vCPUs (AMD EPYC), summing to 1.8 min.", "r²SCAN+rVV10 relaxation (14 atoms, 32 k-points, 5 steps): 16 s on 16 vCPUs (AMD EPYC).", "r²SCAN+rVV10 single point with band energies (14 atoms, 32 k-points, bands at 54 k-points): 24 s on 16 vCPUs (AMD EPYC).", "r²SCAN+rVV10 single point with band energies (14 atoms, 32 k-points, bands at 4 k-points): 24 s on 4 vCPUs (AMD EPYC).", "r²SCAN+rVV10+SOC single point with band energies (14 atoms, 18 k-points, bands at 11 k-points): 33 s on 16 vCPUs (AMD EPYC).", "Together these used 28 vCPU-minutes."]}}